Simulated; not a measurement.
{"formula": "CaIn2Bi", "space_group": "I-4m2", "property": "optical response and colour of a metal", "method": {"name": "r²SCAN+rVV10", "program": "dft", "known_error": "In our tests on 21 metals, its reflectance near 633 nm missed the measured one by 4 percentage points in the median, but by 19 to 28 in copper, TiN and AuAl₂, and in an earlier test by 38 in VN."}, "notes": ["The spectrum is that of independent particles, without local fields or spin–orbit coupling. The free electrons' damping isn't calculated, but taken as 0.1 eV. The transitions between bands are smeared by 0.1 eV, and their lifetimes, which would smooth peaks and dips, are left out.", "A reflectance is a flat surface's at normal incidence, and the colour is that of its mirror reflection in daylight. They and ε are means over polarisations. The film is free-standing and has that mean ε, and the sunlight is AM1.5G. The sphere is far smaller than the wavelength, and a value for a range is a mean over photon energy.", "The lowest plasmon is taken as the first energy at which ε₁ rises through zero with an ε₂ under 2, or under 5 if that zero is sharp. The strongest peak of energy loss can lie far higher. Over 8 eV ε₁ often grazes zero, so the plasmon can be many eV wide, and another zero could have counted. Its energy hasn't been tested against measurement."], "caution": "The crystal's structure or ground state is in some doubt; see the notes after the results.", "structure": {"cell": {"a": 4.725, "c": 9.856}, "sites": [["Ca", "2a", 0, 0, 0], ["In", "2b", 0, 0, 0.5], ["In", "2c", 0, 0.5, 0.25], ["Bi", "2d", 0, 0.5, 0.75]], "relaxed_in": "r²SCAN+rVV10", "starting_structure": "a calculated one from the Alexandria database"}, "values": {"unscreened_plasma_energy_of_free_electrons_eV": 4.7, "least_unscreened_plasma_energy_over_polarisations_eV": 4.41, "polarisation_of_plasmon_and_onset": "along c", "lowest_plasmon_eV": 12.17, "interband_onset_eV": null, "reflectance_percent": {"450 nm": 68, "550 nm": 72, "633 nm": 76, "650 nm": 76}, "permittivity_at_633_nm": {"ε1": -21, "ε2": 23}, "interband_ε2": {"0.5 eV": 128, "0.75 eV": 77, "1 eV": 55, "1.25 eV": 42, "1.5 eV": 35, "2 eV": 21, "3 eV": 11, "5 eV": 4.4}, "plasmonic_quality_−ε1/ε2_at_633_nm": 0.92, "colour_CIELAB": {"L*": 88, "a*": 1, "b*": 3, "C*": 3}, "sunlight_absorbed_by_an_opaque_piece_percent": 27, "daylight_through_a_10_nm_film_percent": 19, "width_of_hyperbolic_range_eV": 0.0, "absorption_of_a_small_sphere_in_water_um2_per_um3": {"400 to 700 nm": 13, "700 to 1350 nm": 3.0}, "mean_interband_ε2_from_800_to_2500_nm": 63}, "ground_state": {"method": "r²SCAN+rVV10", "program": "dft", "energy_above_hull_meV_per_atom": 82, "magnetic_order": "none"}, "notes_on_the_results": {"notes": ["The free electrons' plasma energy is 4.70 eV (4.4 across c and 5.2 along c). The plasmon is given for light polarised along c, where the crystal conducts best. That polarisation's ε₁ first rises through zero at 1.29 eV, but with an ε₂ of 26 that is too damped to count as a plasmon. The lowest zero that is sharp, or has little loss, is the plasmon at 12.17 eV.", "For light polarised along c, the ε₂ of the transitions between bands is already over 1 at 0.3 eV, the lowest energy that is looked at, so no onset is given. A clear window, in which it stays under 1 just above the plasmon, is looked for only where the plasmon lies under 5 eV.", "The absorption of a small sphere of it in water has no strong, clear peak between 0.5 and 5 eV, but rises to 105 μm² per μm³ by 5 eV. The sphere's plasmon needs ε₁ near −3.5 and a small ε₂.", "From 1.30 eV to 1.64 eV, ε₁ is negative for one polarisation and positive for another. But to count as hyperbolic it has to be larger in size than ε₂ in both, and no such range is 0.05 eV wide. Within that stretch it comes nearest at 1.48 eV, where ε is −27 + 35i across c and 15 + 36i along c.", "The remaining notes are on the crystal's structure and ground state.", "Another structure of this formula, one from Alexandria in space group P4/mmm, lies 41 meV per atom below the crystal."]}, "run_times": {"this_property": ["r²SCAN+rVV10 single point with independent-particle optics (4 atoms, 600 k-points, 62 bands, k·p interpolation between the k-points): 89 s on 4 vCPUs (Intel Xeon)."]}}